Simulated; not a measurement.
{"formula": "Hf3ZrO8", "space_group": "I-42m", "property": "Seebeck coefficient against doping and temperature", "of": {"carriers": "holes"}, "method": {"name": "Boltzmann equation at a constant relaxation time, on r²SCAN's bands with spin–orbit coupling", "program": "The DFT code and BoltzTraP2 26.3.1"}, "notes": ["BoltzTraP2 interpolated the bands from 211 k-points that symmetry leaves distinct, and misses further points near the edges by about 3 meV.", "Each mass is that of one parabolic band with as many holes and the same conductivity or Seebeck coefficient.", "The values without an axis are for grains of all orientations side by side.", "While one sign of carrier conducts, the coefficient depends on how the relaxation time changes with energy, and not on its length. The second set of values has scattering in proportion to the density of states, which in doped crystals missed measurements by more, nearly always falling short, and sometimes had the wrong sign.", "Doping only moves the Fermi level in the static crystal's bands, which is crude at 10²¹ per cm³. Phonon drag and polarons are left out, and whether the crystal can be so doped or so heated isn't calculated.", "The remaining notes are on the crystal's structure and ground state.", "The gap in r²SCAN is typically 20 to 30% too narrow, by our tests."], "caution": "Some of these results are doubtful; see the notes after them.", "values": {"net_doping_per_cm3": [1e+18, 1e+19, 1e+20, 1e+21], "seebeck_coefficient_microvolt_per_K": {"300 K": [785, 587, 390, 202], "600 K": [868, 669, 471, 275], "900 K": [906, 708, 510, 312]}, "seebeck_coefficient_with_scattering_by_density_of_states_microvolt_per_K": {"300 K": [708, 510, 316, 150], "600 K": [826, 628, 430, 240], "900 K": [879, 681, 483, 288]}, "seebeck_coefficient_by_axis_microvolt_per_K": {"a": {"300 K": [782, 584, 387, 202], "600 K": [870, 671, 473, 278], "900 K": [909, 711, 512, 315]}, "c": {"300 K": [789, 591, 393, 202], "600 K": [865, 667, 469, 272], "900 K": [903, 705, 507, 309]}}, "conductivity_over_relaxation_time_1e18_per_ohm_m_s": {"300 K": [0.014, 0.14, 1.4, 13], "600 K": [0.012, 0.12, 1.2, 11], "900 K": [0.01, 0.1, 1.0, 10]}, "conductivity_over_relaxation_time_by_axis_1e18_per_ohm_m_s": {"a": {"300 K": [0.011, 0.11, 1.1, 9.9], "600 K": [0.009, 0.09, 0.9, 8.8], "900 K": [0.0081, 0.081, 0.81, 8.0]}, "c": {"300 K": [0.02, 0.2, 2.0, 19], "600 K": [0.017, 0.17, 1.7, 16], "900 K": [0.015, 0.15, 1.5, 15]}}, "fermi_level_below_the_valence_band_top_eV": {"300 K": [-0.17, -0.11, -0.05, 0.02], "600 K": [-0.4, -0.28, -0.16, -0.03], "900 K": [-0.64, -0.47, -0.29, -0.1]}, "conductivity_mass_in_electron_masses": {"300 K": [2.0, 2.0, 2.1, 2.2], "600 K": [2.4, 2.4, 2.4, 2.5], "900 K": [2.7, 2.7, 2.7, 2.8]}, "seebeck_mass_in_electron_masses": {"300 K": [9.6, 9.6, 9.6, 9.8], "600 K": [9.1, 9.1, 9.1, 9.0], "900 K": [8.1, 8.1, 8.1, 8.0]}, "highest_power_factor_over_relaxation_time_1e10_W_per_m_K2_s": {"300 K": 53, "600 K": 86, "900 K": 100}, "doping_at_that_power_factor_per_cm3": {"300 K": 1e+21, "600 K": 1e+21, "900 K": 1e+21}, "seebeck_coefficient_at_that_power_factor_microvolt_per_K": {"300 K": 202, "600 K": 275, "900 K": 312}, "gap_of_these_bands_eV": 5.04}, "structure": {"cell": {"a": 5.067, "c": 10.419}, "sites": [["Hf", "2a", 0, 0, 0], ["Hf", "4d", 0, 0.5, 0.25], ["Zr", "2b", 0, 0, 0.5], ["O", "8i", 0.2487, 0.2487, 0.0985], ["O", "8i", 0.2498, 0.2498, 0.3478]], "relaxed_in": "r²SCAN", "starting_structure": "an ordered model of a disordered alloy, made by putting other elements into a structure from the Materials Project or the Crystallography Open Database and relaxing it with the learned potential PET-OMat"}, "ground_state": {"method": "r²SCAN", "program": "dft", "energy_above_hull_meV_per_atom": 43, "magnetic_order": "none"}, "notes_on_the_results": {"notes": ["The bands have a gap of 5.04 eV, against a gap of 5.04 eV without spin–orbit coupling.", "Within 0.3 eV of their top, the valence bands have maxima at the zone-boundary point k = (0, 0, 1) (one valley, shared by 2 bands), at a point near k = (0.44, 0.01, 0) (4 valleys), at Γ (one valley, 0.02 eV lower), at Γ (one valley, 0.04 eV lower) and further off at other points. Here k is in the reciprocal axes of the conventional cell. Valleys with a barrier of under 15 meV between them count as one.", "The highest power factor is sought among the dopings of 10¹⁷ to 10²¹ per cm³ that give the coefficient the carriers' own sign, and leave the Fermi level within 0.5 eV of the gap. At 300, 600 and 900 K it is still rising at one of those limits."], "on_the_method": {"known_error": "In our only tests with gaps over 1 eV in r²SCAN, on three oxides and TiCoSb, whose gaps reach 2.2 eV, it fell short of all 14 measured coefficients, typically by a third."}}, "run_times": {"this_property": ["r²SCAN+SOC single point with band energies, 3 runs (12 atoms, 75 k-points): from 16 s (bands at 41 k-points) to 40 s (bands at 168 k-points) on 16 vCPUs (AMD EPYC), summing to 73 s.", "BoltzTraP2, band interpolation and Boltzmann transport (12 atoms, 32 bands, 211 irreducible k-points): 17 s on 4 vCPUs (AMD EPYC).", "BoltzTraP2, band interpolation and search for valleys (12 atoms, 32 bands, 211 irreducible k-points): 5 s on 4 vCPUs (AMD EPYC).", "Together these used 21 vCPU-minutes."]}}